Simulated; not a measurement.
{"formula": "YIr2Ge4", "space_group": "Pnma", "property": "orbital make-up of the electronic states", "method": {"name": "r²SCAN, with Löwdin's projections of the states", "program": "our DFT code", "known_error": "In our tests on 61 crystals, our DFT code and VASP agreed within 0.05 eV on a centre and 1 point on a share nine times in ten, but another choice of orbitals often changes a share by 10 to 60% of itself, and typically moves a centre by 0.1 eV, or by 0.3 for an early metal's d and 0.7 for a metal's p."}, "notes": ["Our DFT code projects the states on free atoms' orbitals, made orthogonal by Löwdin's method, and our own script averages over energy, so counts and shares are approximate.", "A shell's centre is the mean energy of the middle 80% of its filled states, over all its element's atoms, and its marks are the means around their 10% and 90% points. Its count includes its share of the bonds, so a formally empty shell has one too.", "Energies are from the Fermi level, and states are counted down to −12 eV, or −17 for Y 4d, Ge 4s and Ge 4p. A shell may have gaps between its marks, so its centre is a mean and needn't be a level. Weight in a distant band can pull a mark far out, and the centre too.", "Densities of states are of both spins, and are converged to about 5%, except beside narrow peaks and in dips. Those at the Fermi level are averaged over about 0.1 eV, so beside a steep edge they take in its tail.", "The rest of the states lies in shells that aren't named, such as most elements' outer s, or in no orbital, as between the atoms. Most metals' empty p shells aren't projected on, so their neighbours' counts and shares take in part of that weight.", "The d shell of Y is wide enough to take in part of the neighbours' states, so its weight in the filled states and at the Fermi level can be too high.", "These states are calculated without spin–orbit coupling, which would split Ir 5d."], "values": {"filled_shells": {"Y 4d": {"electrons_per_atom": 2.3, "centre_eV": -3.61, "lower_mark_eV": -9.5, "upper_mark_eV": -0.8}, "Ir 5d": {"electrons_per_atom": 8.0, "centre_eV": -3.47, "lower_mark_eV": -6.1, "upper_mark_eV": -1.5}, "Ge 4s": {"electrons_per_atom": 1.4, "centre_eV": -9.18, "lower_mark_eV": -11.7, "upper_mark_eV": -3.3}, "Ge 4p": {"electrons_per_atom": 2.6, "centre_eV": -4.1, "lower_mark_eV": -8.4, "upper_mark_eV": -1.1}}, "states_at_the_fermi_level_per_eV_per_atom": 0.27, "mean_states_per_eV_per_atom_in_ranges_from_the_fermi_level": {"−1.5 to 0 eV": 0.4, "−0.3 to 0 eV": 0.26, "0 to 0.3 eV": 0.23, "0 to 1.5 eV": 0.32}, "shares_at_the_fermi_level_percent": {"Ge 4p": 41, "Ir 5d": 27, "Y 4d": 16, "Ge 4s": 9, "the rest": 6}, "states_at_the_fermi_level_per_eV_per_atom_of_its_element": {"Y 4d": 0.31, "Ir 5d": 0.25, "Ge 4s": 0.043, "Ge 4p": 0.19}}, "structure": {"cell": {"a": 17.137, "b": 4.16, "c": 6.764}, "sites": [["Y", "4c", 0.1422, 0.25, 0.0055], ["Ir", "4c", 0.2118, 0.25, 0.5222], ["Ir", "4c", 0.468, 0.25, 0.7505], ["Ge", "4c", 0.0653, 0.25, 0.4692], ["Ge", "4c", 0.3061, 0.25, 0.2295], ["Ge", "4c", 0.3191, 0.25, 0.809], ["Ge", "4c", 0.465, 0.25, 0.3693]], "relaxed_in": "r²SCAN", "starting_structure": "a calculated one from the Alexandria database"}, "ground_state": {"method": "r²SCAN", "program": "our DFT code", "energy_above_hull_meV_per_atom": 10, "magnetic_order": "none"}, "notes_on_the_results": {"notes": ["Within 1.5 eV of the Fermi level the density of states, per eV and atom and averaged over about 0.1 eV, is highest (0.61) at the lower end of that range. Within 1.5 eV of the Fermi level it is lowest (0.21) at +0.45 eV."]}, "run_times": {"this_property": ["Our DFT code, r²SCAN single point with density of states (28 atoms, 162 k-points, 640-point k-mesh for the density of states): 3.5 min on 16 vCPUs (Intel Xeon)."]}}